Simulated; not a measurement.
{"formula": "CuCrHfS4", "space_group": "Imma", "property": "magnetic ground state among collinear orders", "method": {"name": "r²SCAN", "program": "dft", "known_error": "On insulators without a U in our tests, it told rightly whether a magnet has a net moment or is an antiferromagnet in 124 of 135, missed measured ordered moments by 0.4 μB on average, and gave an order to 9 of 22 that really have none. Its competing phases and elements may have used one too. Put on one zero, their energies agreed within 0.13 meV per atom in nine of ten, but about one magnetic run in fifty ended in another state."}, "notes": ["The moments are spins alone, and a site's is that within a sphere whose radius is about 0.4 of its atom's shortest bond.", "A label such as S1 counts that element's sites, in the structure's order.", "The values with spin–orbit coupling rest on a further run, with no atom moved and the spins started along c. All the others leave it out."], "caution": "Some of these results are doubtful; see the notes after them.", "structure": {"cell": {"a": 7.184, "b": 7.208, "c": 10.077}, "sites": [["Cu", "4e", 0, 0.25, 0.6302], ["Cr", "4c", 0.25, 0.25, 0.25], ["Hf", "4a", 0, 0, 0], ["S", "8h", 0, 0.0201, 0.2507], ["S", "8i", 0.2473, 0.25, 0.0075]], "relaxed_in": "r²SCAN", "starting_structure": "a calculated one from the Materials Project"}, "values": {"magnetic_order": "antiferromagnetic", "kind_of_order_is_decided_in_this_method": true, "net_moment_μB_per_formula_unit": 0.0, "site_moments_μB": {"Cr": [2.76, -2.76], "S1": [0.04, -0.04]}, "with_spin_orbit": {"sizes_of_spin_moments_μB": {"Cr": 2.76}}, "without_it_on_the_same_k_points": {"sizes_of_spin_moments_μB": {"Cr": 2.76}}, "list_of_orders": [{"order": "the ground state's order (spins opposed in none of the Cr–Cr pairs at 3.59 Å, all at 6.20 Å, all at 7.17 Å and none at 7.21 Å)", "energy_meV_per_magnetic_atom": -13.7}, {"order": "spins opposed in none of the Cr–Cr pairs at 3.59 Å, half at 6.20 Å, half at 7.17 Å and all at 7.21 Å", "energy_meV_per_magnetic_atom": -7.2}, {"order": "spins opposed in half of the Cr–Cr pairs at 3.59 Å, half at 6.20 Å, half at 7.17 Å and all at 7.21 Å", "energy_meV_per_magnetic_atom": -1.8}, {"order": "spins opposed in half of the Cr–Cr pairs at 3.59 Å, half at 6.20 Å, half at 7.17 Å and none at 7.21 Å", "energy_meV_per_magnetic_atom": -1.0}, {"order": "parallel spins", "energy_meV_per_magnetic_atom": 0}, {"order": "spins opposed in all of the Cr–Cr pairs at 3.59 Å, none at 6.20 Å, all at 7.17 Å and none at 7.21 Å", "energy_meV_per_magnetic_atom": 5.1}]}, "ground_state": {"method": "r²SCAN", "program": "dft", "energy_above_hull_meV_per_atom": 0}, "notes_on_the_results": {"notes": ["By their coarse meshes of k-points, the list's energies can be several meV off.", "The crystal's relaxation began in space group Ima2 with 14 atoms in the primitive cell, and ended within 0.03 Å of the higher symmetry of space group Imma.", "Spins are parallel out to 3.59 Å, and opposed in all of the Cr–Cr pairs at 6.19 Å and in all at 7.16 Å. The spins form alternating (001) layers, 5.0 Å apart.", "This is the lowest state found from nine collinear starts. The list's distances and energies, per Cr, are from rougher runs with fewer k-points, on the structure relaxed from parallel spins. With the two compared states relaxed and with the full k-points, this state lies 13.5 meV per Cr below parallel spins. The list leaves out further states, from +8.2 up.", "Without a U, the gap in r²SCAN of a compound with moments on an open d shell can be several times too narrow."]}}